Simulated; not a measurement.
{"formula": "SrSi(AsO4)2", "space_group": "C2/m", "property": "surface energy and band edges", "of": {"face": "(1 1 2)", "termination": "O, with O at 0.88 Å and As at 1.37 Å beneath it as cut"}, "method": {"name": "r²SCAN on a slab, with HSE06 for the band edges that are marked so", "program": "dft", "known_error": "In our tests on ten faces, ionisation energies were on average 0.4 eV off in HSE06 and 0.8 in r²SCAN, and up to 1.1 and 1.7 too low (MgO), and seven faces' affinities 0.3 and 0.4 eV off on average, and up to 0.9 and 1.2; the surface energy is untested."}, "notes": ["The band edges are the crystal's own, and leave out the face's states in the gap.", "The cut isn't flat, but goes round some atoms.", "The cut breaks 7.3 Si–O (1.73 to 1.80 Å) and 7.3 Sr–O (2.66 to 3.05 Å) bonds per nm², for the two new faces together.", "The slab is bare and stoichiometric. A learned potential (PET-OMat) chose its cut and starting positions, from which r²SCAN relaxed it, with its middle held. A reconstruction may have been missed.", "The remaining notes are on the crystal's structure and ground state.", "The gap in r²SCAN is typically 20 to 30% too narrow, by our tests."], "caution": "Some of these results are doubtful; see the notes after them.", "values": {"surface_energy_J_per_m2": 0.62, "ionisation_energy_eV": 8.58, "electron_affinity_eV": 4.28, "ionisation_energy_hse06_eV": 9.49, "electron_affinity_hse06_eV": 3.93, "gap_at_face_eV": 3.31, "filled_surface_states_above_valence_top_eV": 0.99, "tensile_surface_stress_averaged_over_directions_N_per_m": 0.3, "outer_atoms_move_out_from_slab_middle_A": {"O": {"least": -0.66, "greatest": -0.33}}}, "structure": {"cell": {"a": 7.902, "b": 5.207, "c": 7.33, "beta": 93.94}, "sites": [["Sr", "2a", 0, 0, 0], ["Si", "2c", 0, 0, 0.5], ["As", "4i", 0.3672, 0, 0.6992], ["O", "4i", 0.2198, 0, 0.5239], ["O", "4i", 0.3104, 0, 0.9123], ["O", "8j", 0.0066, 0.2365, 0.3214]], "relaxed_in": "r²SCAN", "starting_structure": "a guess, made by putting other elements into a structure that a learned potential had relaxed, and scaling its cell", "slab": {"atoms": 144, "thickness_A": 16.5, "surface_cell": {"a": 9.46, "b": 12.3, "gamma": 109.7}}}, "ground_state": {"method": "r²SCAN", "program": "dft", "energy_above_hull_meV_per_atom": 71, "magnetic_order": "none"}, "notes_on_the_results": {"notes": ["Relaxing doubles the face's cell.", "It moves O atoms by up to 2.8 Å, so the values are of a face that has rearranged, and may no longer end as it was cut.", "The surface stress isn't converged with thickness: a thinner slab gives 0.7 N/m."]}, "run_times": {"this_property": ["The learned potential PET-OMat, first guess at the structure, which DFT may not use (12 atoms): 16 s on 4 vCPUs (AMD EPYC).", "The learned potential PET-OMat, screening and relaxations of candidate slabs, 3 runs (at most 128 atoms): from 2.7 min (1 face) to 13 min (13 faces) on 16 vCPUs (AMD EPYC), summing to 20 min.", "r²SCAN relaxation in a fixed cell, 6 runs (cell with vacuum): from 24 s (48 atoms, 8 k-points, 6 steps) to 2.2 min (144 atoms, 4 k-points, 7 steps) on 16 vCPUs, summing to 6.1 min.", "r²SCAN single point, 11 runs: from 8 s (24 atoms, 54 k-points) to 1.9 min (144 atoms, 6 k-points, cell with vacuum) on 16 vCPUs, summing to 6.6 min.", "r²SCAN single point (12 atoms, 90 k-points): 9 s on 4 vCPUs (Intel Xeon).", "r²SCAN single point with band energies, 3 runs (cell with vacuum): from 1.9 min (72 atoms, 15 k-points, bands at 29 k-points) to 3.9 min (144 atoms, 6 k-points, bands at 14 k-points) on 16 vCPUs (Intel Xeon), summing to 7.9 min.", "r²SCAN single point with band energies, 2 runs (12 atoms, 48 k-points, bands at 1 k-point): 5 s each on 4 vCPUs (Intel Xeon).", "HSE06 single point with band energies (12 atoms, 48 k-points, bands at 1 k-point): 6 s on 16 vCPUs (AMD EPYC).", "HSE06 single point, 3 runs (cell with vacuum): from 48 s to 2.0 min (both of those: 48 atoms, 6 k-points) on 16 vCPUs, summing to 4.5 min.", "Together these used 12 vCPU-hours.", "These runs were for 3 cuts of its faces together."]}}